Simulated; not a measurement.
{"formula": "Y4MgZnAl2", "space_group": "R-3m", "property": "orbital make-up of the electronic states", "method": {"name": "r²SCAN, with Löwdin's projections of the states", "program": "our DFT code", "known_error": "In our tests on 61 crystals, our DFT code and VASP agreed within 0.05 eV on a centre and 1 point on a share nine times in ten, but another choice of orbitals often changes a share by 10 to 60% of itself, and typically moves a centre by 0.1 eV, or by 0.3 for an early metal's d and 0.7 for a metal's p."}, "notes": ["Our DFT code projects the states on free atoms' orbitals, made orthogonal by Löwdin's method, and our own script averages over energy, so counts and shares are approximate.", "A shell's centre is the mean energy of the middle 80% of its filled states, over all its element's atoms, and its marks are the means around their 10% and 90% points. Its count includes its share of the bonds, so a formally empty shell has one too.", "In our tests against measurement (in arXiv:1505.05245 and arXiv:2007.11150), r²SCAN put the d states of Zn and Cd 1.6 to 3.2 eV too high.", "Energies are from the Fermi level, and states are counted down to −17 eV. A shell may have gaps between its marks, so its centre is a mean and needn't be a level. Weight in a distant band can pull a mark far out, and the centre too.", "Densities of states are of both spins, and are converged to about 5%, except beside narrow peaks and in dips. Those at the Fermi level are averaged over about 0.1 eV, so beside a steep edge they take in its tail.", "The rest of the states lies in shells that aren't named, such as most elements' outer s, or in no orbital, as between the atoms. Most metals' empty p shells aren't projected on, so their neighbours' counts and shares take in part of that weight.", "The d shell of Y is wide enough to take in part of the neighbours' states, so its weight in the filled states and at the Fermi level can be too high."], "structure": {"cell": {"a": 5.142, "c": 25.196}, "sites": [["Y", "6c", 0, 0, 0.1296], ["Y", "6c", 0, 0, 0.3802], ["Mg", "3a", 0, 0, 0], ["Zn", "3b", 0, 0, 0.5], ["Al", "6c", 0, 0, 0.2549]], "relaxed_in": "r²SCAN", "starting_structure": "a calculated one from the Alexandria database"}, "values": {"filled_shells": {"Y 4d": {"electrons_per_atom": 2.3, "centre_eV": -1.65, "lower_mark_eV": -4.4, "upper_mark_eV": -0.2}, "Zn 3d": {"electrons_per_atom": 9.9, "centre_eV": -7.26, "lower_mark_eV": -7.3, "upper_mark_eV": -7.2}, "Al 3p": {"electrons_per_atom": 2.6, "centre_eV": -1.77, "lower_mark_eV": -3.9, "upper_mark_eV": -0.7}}, "states_at_the_fermi_level_per_eV_per_atom": 0.57, "mean_states_per_eV_per_atom_in_ranges_from_the_fermi_level": {"−1.5 to 0 eV": 0.66, "−0.3 to 0 eV": 0.68, "0 to 0.3 eV": 0.48, "0 to 1.5 eV": 0.73}, "shares_at_the_fermi_level_percent": {"Y 4d": 82, "Al 3p": 4, "the rest": 14}, "states_at_the_fermi_level_per_eV_per_atom_of_its_element": {"Y 4d": 0.93, "Zn 3d": 0.016, "Al 3p": 0.083}}, "ground_state": {"method": "r²SCAN", "program": "our DFT code", "energy_above_hull_meV_per_atom": 0, "magnetic_order": "none"}, "repeats": [{"of": "the analysis of the shells", "report": ["Our own script projected VASP's r²SCAN states of our DFT code's structure on free atoms' orbitals, made orthogonal by Löwdin's method, so counts and shares are approximate.", "Filled states per atom, of the shells that this analysis covers, with their centre, and in brackets their mean energies around the 10% and the 90% mark: Y 4d, 2.3 electrons at −1.65 eV (−4.42 to −0.21); Zn 3d, 9.9 electrons at −7.27 eV (−7.29 to −7.22); Al 3p, 2.5 electrons at −1.72 eV (−3.74 to −0.70).", "Energies are from the Fermi level, and states are counted down to −17 eV. A shell may have gaps between its marks, and a little weight in a distant band can pull either one far out. The d shell of Y is wide enough to take in part of its neighbours' states, so its count can be too high."]}, {"of": "the analysis of the Fermi level", "report": ["Our own script projected VASP's r²SCAN states of our DFT code's structure on free atoms' orbitals, made orthogonal by Löwdin's method, so counts and shares are approximate.", "States at the Fermi level, per eV and per atom of each element: Y 4d 0.850, Zn 3d 0.015 and Al 3p 0.075. So the states there are 82% Y 4d, 4% Al 3p and 14% in other orbitals. The d shell of Y is wide enough to take in part of its neighbours' states, so its share can be too high.", "All the states, of both spins, per eV and atom: 0.518 at the Fermi level. Below it they average 0.677 over 0.3 eV and 0.661 over 1.5 eV, and above it 0.482 and 0.731.", "Within 1.5 eV of the Fermi level, and averaged over about 0.1 eV, that density is highest (1.20) at +1.30 eV. It is lowest (0.42) at +0.55 eV."]}], "notes_on_the_results": {"notes": ["Within 1.5 eV of the Fermi level the density of states, per eV and atom and averaged over about 0.1 eV, is highest (1.20) at +1.30 eV. Within 1.5 eV of the Fermi level it is lowest (0.43) at +0.55 eV."]}, "run_times": {"this_property": ["Our DFT code, r²SCAN single point with density of states (8 atoms, 8×8×8 k-mesh, 15×15×15 k-mesh for the density of states): 24 s on 16 vCPUs (AMD EPYC)."]}}